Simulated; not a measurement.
{"formula": "FeP2", "space_group": "Pnnm", "property": "self-trapping of a carrier as a small polaron", "of": {"carrier": "electron"}, "method": {"name": "r²SCAN supercell at one k-point, searched from several distortions in PBEsol, with the carrier's self-interaction avoided by taking its energy from an orbital of the distorted, neutral cell and its forces from a run with a twentieth of it, and corrected for the cell's size", "program": "VASP 6.6.1, with our DFT code for the permittivities, and pydefect 0.10.1 for the correction", "known_error": "In 34 cases in oxides and halides, of which only three were free holes, it agreed with measurement on whether a carrier traps itself."}, "caution": "Some of these results are doubtful; see the notes after them.", "values": {"trapping_energy_eV": null}, "structure": {"cell": {"a": 4.928, "b": 5.633, "c": 2.718}, "sites": [["Fe", "2a", 0, 0, 0], ["P", "4g", 0.1713, 0.3692, 0]], "relaxed_in": "r²SCAN", "starting_structure": "a calculated one from the Materials Project"}, "ground_state": {"method": "r²SCAN", "program": "our DFT code", "energy_above_hull_meV_per_atom": 0, "magnetic_order": "none"}, "notes_on_the_results": {"notes": ["The supercell has 72 atoms, and its images lie 9.9 Å apart. In that cell, at one mean-value k-point, away from Γ, VASP relaxed two starting distortions with PBEsol. In r²SCAN, at that k-point, the undistorted cell's lowest empty orbital is 94% on Fe and 6% on P, counting only what lies within spheres about the atoms, which would miss much of it if it is s-like. The electron's level is the energy of the lowest empty orbital of the distorted, neutral cell.", "Self-trapping energy: not settled, since from one starting structure its level reached the other band edge, which a semilocal gap puts too near, and the method can't follow it there.", "The remaining notes are on the crystal's structure and ground state.", "At its size, the gap in r²SCAN is typically 20 to 40% too narrow, by our tests, and can be under half the real one."]}, "run_times": {"this_property": ["Our DFT code, r²SCAN single point (6 atoms, 108 k-points): 5 s on 4 vCPUs (AMD EPYC).", "Our DFT code, r²SCAN DFPT Γ-point phonons, permittivity and Born charges with their ground state (6 atoms, 320 k-points, further k-points of its own for the field's response): 24 s on 16 vCPUs (AMD EPYC)."]}}